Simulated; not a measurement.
{"material": "amorphous Zn₄₈In₃₈Sn₁₄ oxide", "family": "amorphous oxide semiconductors", "design": {"base": "Zn", "second": "Sn", "second_percent": 14, "third": "In", "third_percent": 38, "fourth": null, "fourth_percent": 0}, "nominal_atomic_percent": {"In": 16.31, "O": 57.08, "Sn": 6.01, "Zn": 20.6}, "method": "The learned potential PET-MAD-S 1.6 cooled 6 melts of about 99 atoms (starting temperature 2700 to 3300 K) at 60 to 210 K/ps, with its pressure corrected to DFT's, to 45% of their starting temperature, and then to 300 K in a few ps. r²SCAN+rVV10 then relaxed each glass's atoms and volume at 0 K. Springs kept the hot anions from pairing. So fast a quench leaves more disorder than a real glass has, and the composition may really crystallise or unmix. VASP then calculated the cells in r²SCAN+rVV10 at one k-point, without spin. A cell counts as relaxed if no force is over 0.15 eV/Å. A learned potential proposes how the ions follow a strain or a field, and directions in which it slides are pinned. That can leave one cell's modulus a fifth too high. The moduli are Voigt's averages, an upper bound. Neighbours are counted within 1.32 times the cation's usual distance to its three nearest anions, and their means are over the cations. The mean bond length averages each kind of bond's median. The formation energy is from the elements' crystals and molecules, whose runs had their own cutoff and k-meshes, with no correction. The electrons' responses are plain r²SCAN's. ε∞ is from our DFT code, by perturbation theory on a 3×3×3 mesh, with the cells as VASP had relaxed them. The ions' part of κ is VASP's, with Born charges from a finite field at one k-point. The spectrum is VASP's, of independent electrons on a 3×3×3 mesh, with the empty bands raised by HSE06's shift. Tauc's line is fitted where α is 30,000 to 200,000 per cm, and no gap is given where it ends well below the cells' lowest transitions. The index is at 633 nm, from our DFT code's ε∞, with that spectrum's dispersion.", "check_against_measurements": {"summary": "Against measurements on dense films and bulk glasses of oxides and oxynitrides, this method's mean error, and its root-mean-square error in a change, were: density 1% low and 5% (45 cases); Young's modulus 18% low and 21% (29 cases); index 1% high and 3% (34 cases); dielectric constant κ 3% low and 37% (76 cases); Tauc gap 13% low and 23% (31 cases, and 1 with no value). Over amorphous materials of all sorts, they were 1% high and 2% for 50 bond lengths, and 1% high and 13% for 53 coordination numbers. No formation energy or thermal conductivity was compared. Those cases had ε∞ from VASP's finite field at one k-point, so the index and κ with our DFT code's ε∞ haven't been compared with measurements.", "properties": {"density": {"bar": "met", "least_change_taken_as_resolved": "12%"}, "Young's modulus": {"bar": "missed, with an error in a change of 21% (23% among films), against a bar of 11% and 64% for predicting no change", "least_change_taken_as_resolved": "26%"}, "refractive index": {"bar": "missed, with an error in a change of 4.1% among films, against a bar of 3.5% and 19% for predicting no change", "least_change_taken_as_resolved": "7%"}, "dielectric constant κ": {"bar": "missed, with an error in a change of 37% (45% among films), against a bar of 15% and 90% for predicting no change", "least_change_taken_as_resolved": "57%"}, "mean bond length": {"bar": "missed, with an error in a change of 2.7% among films, against a bar of 2% and 22% for predicting no change", "least_change_taken_as_resolved": "4%"}, "mean coordination number": {"bar": "missed, with an error in a change of 13% (15% among films), against a bar of 10% and 69% for predicting no change", "least_change_taken_as_resolved": "17%"}}}, "density_g_per_cm3": {"mean": 6.36, "standard_error": 0.043, "cells": 6}, "youngs_modulus_gpa": {"mean": 108.508, "standard_error": 1.932, "cells": 6}, "refractive_index": {"mean": 2.188, "standard_error": 0.003, "cells": 4}, "static_dielectric_constant": {"mean": 14.601, "standard_error": 0.402, "cells": 4}, "mean_coordination": {"mean": 4.976, "standard_error": 0.051, "cells": 6}, "mean_bond_length_angstrom": {"mean": 2.079, "standard_error": 0.003, "cells": 6}, "formation_energy_ev_per_atom": {"mean": -1.682, "standard_error": 0.006, "cells": 6}, "reuss_lower_bound_on_youngs_modulus_gpa": 102.568, "neighbours": {"In": {"O": {"number": 5.49, "median_distance_angstrom": 2.162}}, "O": {"In": {"number": 1.559, "median_distance_angstrom": 2.162}, "Sn": {"number": 0.609, "median_distance_angstrom": 2.069}, "Zn": {"number": 1.571, "median_distance_angstrom": 2.001}}, "Sn": {"O": {"number": 5.722, "median_distance_angstrom": 2.069}}, "Zn": {"O": {"number": 4.352, "median_distance_angstrom": 2.001}}}, "notes_on_the_results": {"remarks": ["2 of the 6 melts showed Bragg peaks at first, and ended amorphous only when cooled again, faster.", "HSE06's highest filled and lowest empty levels at Γ, which may be a defect's, lie 2.10, 2.17, 1.90, 2.01 eV apart in the cells. It puts the six levels on each side of the gap 1.19 eV further apart, on average, than r²SCAN does.", "No Tauc gap is given, since the fitted line ends below the cells' lowest transitions.", "The cells' own indices are 2.188, 2.180, 2.193, 2.191, and those cells' mean density is 6.320 g/cm³."]}, "run_times": ["r²SCAN response to a field in our DFT code, 4 runs (98 to 100 atoms): 28 to 31 s each on one H100."]}